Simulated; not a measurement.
{"material": "amorphous Ta₈₀Ge₂₀ oxide", "nominal_atomic_percent": {"Ge": 5.88, "O": 70.59, "Ta": 23.53}, "how_its_cells_were_made": "The learned potential PET-MAD-S 1.6 cooled 6 melts of about 102 atoms (starting temperature 3800 to 4400 K) at 84 to 97 K/ps, with its pressure corrected to DFT's, to 45% of their starting temperature, and then to 300 K in a few ps. VASP, in r²SCAN+rVV10 without spin, then relaxed each glass's atoms and volume at 0 K. Springs kept the hot anions from pairing. So fast a quench leaves more disorder than a real glass has, and the composition may really crystallise or unmix.", "cell": "Number 6 of 6. One cell's values scatter about the glass's.", "atoms_in_the_cell": {"Ge": 6, "O": 72, "Ta": 24}, "structure": {"method": "A learned potential's quench, last relaxed in r²SCAN+rVV10 by our DFT code.", "cubic_cell_side_angstrom": 11.455, "positions_angstrom": {"Ge": [[7.07, 10.0, 2.4], [10.55, 11.31, 5.83], [5.14, 0.19, 4.02], [1.97, 8.56, 2.13], [9.11, 2.23, 4.69], [2.91, 2.08, 8.72]], "O": [[6.74, 8.66, 9.08], [0.1, 0.15, 4.47], [7.52, 10.67, 7.42], [4.87, 10.66, 7.66], [3.79, 2.47, 0.87], [6.33, 8.96, 5.64], [1.97, 0.64, 8.83], [7.16, 0.31, 9.92], [4.73, 10.42, 10.32], [7.96, 11.41, 2.01], [11.35, 5.5, 10.2], [9.65, 1.65, 0.25], [3.9, 8.5, 4.94], [9.48, 2.02, 3.03], [8.57, 6.59, 9.99], [6.77, 5.78, 4.48], [3.89, 11.23, 5.14], [8.1, 9.21, 3.63], [3.9, 5.2, 7.93], [1.54, 7.05, 2.78], [5.43, 7.24, 3.0], [2.92, 11.19, 0.45], [8.07, 4.15, 2.67], [10.27, 7.53, 4.67], [0.37, 5.01, 4.41], [2.28, 9.37, 9.38], [11.23, 0.25, 7.33], [5.89, 0.5, 0.69], [9.01, 0.61, 5.43], [2.02, 10.05, 6.79], [10.44, 9.18, 2.14], [6.68, 8.93, 1.01], [8.7, 7.66, 7.4], [0.08, 11.4, 1.34], [5.73, 6.26, 9.43], [5.52, 3.92, 6.25], [4.09, 8.07, 7.54], [10.96, 4.04, 7.99], [9.11, 4.69, 0.31], [3.12, 3.47, 4.55], [1.66, 4.59, 6.8], [4.85, 1.69, 3.28], [11.29, 9.02, 7.76], [2.3, 4.46, 2.17], [7.71, 4.92, 7.96], [8.09, 6.86, 2.29], [5.13, 4.31, 2.7], [9.04, 10.54, 11.35], [10.37, 8.12, 11.17], [1.94, 9.97, 3.14], [7.47, 2.52, 0.77], [9.25, 5.17, 5.81], [6.69, 0.17, 4.84], [7.74, 3.05, 5.31], [9.68, 9.75, 5.81], [4.04, 5.92, 5.33], [4.33, 1.73, 9.68], [11.09, 3.88, 1.86], [4.2, 7.78, 10.78], [1.99, 3.45, 9.39], [6.02, 6.0, 0.8], [2.1, 6.48, 9.27], [6.35, 6.58, 6.69], [1.37, 8.99, 0.51], [3.64, 8.62, 1.53], [10.63, 6.46, 1.79], [3.39, 2.45, 7.12], [0.01, 10.57, 10.06], [11.37, 6.39, 7.1], [5.42, 10.28, 2.93], [10.57, 2.77, 5.52], [2.14, 1.62, 2.8]], "Ta": [[3.6, 4.15, 6.22], [1.09, 4.92, 8.67], [3.95, 6.78, 8.85], [3.76, 9.76, 6.36], [0.91, 10.55, 8.42], [0.67, 5.25, 2.62], [3.14, 9.46, 10.98], [10.0, 6.23, 11.19], [7.87, 0.75, 0.24], [7.32, 6.72, 8.59], [9.57, 7.78, 2.96], [5.32, 7.2, 5.08], [6.26, 10.42, 8.92], [5.31, 7.67, 1.12], [4.3, 0.94, 11.4], [10.34, 7.87, 6.65], [7.67, 10.24, 5.64], [6.73, 5.36, 2.56], [9.29, 3.11, 1.4], [1.07, 0.16, 2.87], [10.95, 4.52, 6.13], [10.7, 9.92, 0.23], [7.23, 4.71, 6.15], [3.64, 3.11, 2.72]]}}, "density": {"method": "The volume that VASP's r²SCAN+rVV10 gave after the learned potential's quench.", "known_error": "It was 4% from the measured density (root mean square) in 45 oxide glasses and dense films.", "g_per_cm3": 6.55}, "thermal_conductivity": {"method": "Calculated by the harmonic theory of Allen and Feldman, in r²SCAN+rVV10 without spin, by our plane-wave PAW DFT code. That relaxed the cell's atoms again at its volume, to 0.003 eV/Å, and found its force constants by perturbation theory, at 500 eV and Γ. They were interpolated to 4×4×4 wavevectors, with the long-ranged forces of the Born charges. A mode's diffusivity sums its couplings to the others by the heat flux, and we gave that sum's delta function a Gaussian's standard deviation of 1 meV, which is four spacings of the lower half of the modes. The modes have Bose–Einstein statistics, and the structure is frozen at every temperature. Anharmonicity, the long free paths of sound waves, any electrons' heat and a film's interfaces are left out.", "known_error": "It usually reads low, and it failed its check on films. For about 55 bulk oxide glasses at room temperature, it gave a median 0.8 of the measured value, and 0.65 to 1.1 for eight in ten. About a quarter of those were measured as diffusivities, which we multiplied by our own heat capacities. For 19 oxide and nitride films the median was 0.8 too, but that range was 0.5 to 1.6, and it predicted the changes between one laboratory's films no better than assuming none. In–Zn and In–Ga–Zn oxides read 0.45 to 0.75, and no oxide of Hf or Zr could be checked. Other temperatures are nearly unchecked, and the cold values can be much lower still, as Si₃N₄'s was at 100 K.", "at_300_k_w_per_m_k": 0.622, "along_x_y_and_z_at_300_k_w_per_m_k": [0.666, 0.634, 0.567], "by_temperature_w_per_m_k": {"100 K": 0.349, "150 K": 0.457, "200 K": 0.53, "250 K": 0.583, "300 K": 0.622, "400 K": 0.675, "500 K": 0.707, "600 K": 0.728}}, "dielectric_response": {"method": "Perturbation theory in r²SCAN+rVV10 by our DFT code, on a shifted 2×2×2 mesh, with the ions' part from the harmonic modes at Γ. One soft mode can dominate that part in a cell.", "known_error": "These weren't themselves checked against measurements. In 356 oxide cells both constants were a median 2% above those of a method in VASP, whose static constant erred by about 25% against measured oxides. That one was 1.6 to 1.8 times too high for five of nine films with much La or Zr, and only 0.4 to 0.6 of the four highest measured constants, those of Nb₂O₅, SrTa₂O₆, LaLuO₃ and a bismuth borate.", "electronic_dielectric_constant": 3.83, "static_dielectric_constant": 17.6, "mean_born_charges_e": {"Ge": 3.85, "O": -2.35, "Ta": 6.1}}, "run_times": ["r²SCAN+rVV10 relaxation, perturbation theory with a field and Allen–Feldman sums in our DFT code (102 atoms): 611 s on 16 vCPUs (AMD EPYC)."]}